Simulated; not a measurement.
{"formula": "GdAlO3", "space_group": "Pnma", "property": "relaxed structure and ground state", "method": {"name": "HSEsol", "program": "dft", "in_general": "The crystal is relaxed with density functional theory in a plane-wave PAW code, using HSEsol, a hybrid of PBEsol with a quarter of exact exchange at short range, with spin. DFT starts from a learned potential's guess (PET-MAD or PET-OMat) where that lies near the starting structure, and from the starting structure too where the guess goes far. A few collinear magnetic orders are tried wherever a moment survives, and the relaxation keeps the starting symmetry unless such an order lowers it. All this is at 0 K, for perfectly ordered crystals, without zero-point energy, spin–orbit coupling, a Hubbard U or long-range dispersion forces. Here r²SCAN relaxes each crystal first and searches its magnetic orders. HSEsol then relaxes it again on a coarser k-mesh, and its energy is corrected to the usual mesh by the change that r²SCAN shows between the two. In HSE06, where we tested it, that leaves an error of about 2 meV per atom in an insulator, and up to 20 in a metal. Where both functionals give a crystal no moments and a gap of over 0.15 eV, and r²SCAN shows that the coarser mesh displaces its structure, that is corrected in the same way.", "caveats": ["HSEsol keeps HSE06's screening length, which HSE06's authors chose partly by its agreement with 13 solids' measured band gaps, and this crystal may have been among them."]}, "structure": {"cell": {"a": 5.274, "b": 7.383, "c": 5.202}, "sites": [["Gd", "4c", 0.0417, 0.25, 0.4905], ["Al", "4a", 0, 0, 0], ["O", "4c", 0.4841, 0.25, 0.5748], ["O", "8d", 0.2138, 0.5398, 0.7142]], "relaxed_in": "HSEsol", "starting_structure": "a measured one from the Crystallography Open Database", "before_relaxation": {"space_group": "Pnma", "cell": {"a": 5.305, "b": 7.449, "c": 5.254}, "sites": [["Gd", "4c", 0.0378, 0.25, 0.4919], ["Al", "4a", 0, 0, 0], ["O", "4c", 0.4861, 0.25, 0.5721], ["O", "8d", 0.215, 0.5382, 0.7153]]}}, "values": {"volume_Å3_per_atom": 10.13, "density_g_per_cm3": 7.62, "formation_energy_eV_per_atom": -3.528, "band_gap_eV": 6.87, "least_direct_gap_eV": 6.87, "magnetic_order": "antiferromagnetic", "net_spin_moment_μB_per_formula_unit": 0.0, "largest_atomic_spin_moment_μB": 6.87}, "measured": ["Measured at 295 K: a = 5.305 Å, b = 7.449 Å and c = 5.254 Å (Acta Crystallographica C, 2004; COD 2014561). The relaxed volume is 2.4% smaller. In the measured cell, the relaxed fractional coordinates put every atom within 0.03 Å of its measured place."], "notes_on_the_results": {"notes": ["Relaxed GdAlO₃: space group Pnma, 20 atoms in the primitive cell, 10.13 Å³ per atom, 7.62 g/cm³", "Neighbours: Gd has 10 O (8 at 2.28 to 2.60 and 2 at 2.96 to 2.97 Å) [2 more O at 3.15 Å]. Al has 6 O (4 at 1.89 and 2 at 1.90 Å) [AlO₆ octahedron]. O1 has 2 Al at 1.89 Å (156° apart) and 4 Gd (2 at 2.28 to 2.37 and 2 at 2.96 to 2.97 Å). O2 has 2 Al at 1.89 and 1.90 Å (156° apart) and 3 Gd (1 at 2.31, 1 at 2.48 and 1 at 2.60 Å). The shortest Gd–Al distance is 3.04 Å, Gd–Gd 3.64 Å and Al–Al 3.69 Å.", "Formation energy: −3.528 eV per atom, from ferromagnetic hcp Gd (space group P6_3/mmc), fcc Al (space group Fm-3m) and O₂ molecules.", "Magnetism: antiferromagnetic, with no net moment. Spins are opposed in all of the Gd–Gd pairs at 3.64 Å and in all at 3.72 Å. The spins form alternating (110) layers, 2.1 Å apart. The pairs that O bridges at over 140° are Gd–O–Gd at 5.02 to 5.27 Å (161 to 166°), all parallel. The moments within atomic spheres, whose radii are about 0.4 of each atom's shortest bond and so grow with it, are Gd ±6.87 μB. r²SCAN searched the magnetic orders from 13 collinear starts, and its best with opposed spins was then relaxed in HSEsol, as were parallel spins. In HSEsol it lies 1.6 meV per Gd below them. In r²SCAN itself, the best order with opposed spins lies 2.3 meV per Gd below parallel spins.", "r²SCAN had relaxed the crystal to 10.36 Å³ per atom.", "Band gap (HSEsol): 6.87 eV, direct, at Γ. On this structure r²SCAN's gap is 4.96 eV, from Γ to the zone-boundary point k = (0.5, 0, 0), and its least direct gap is 5.00 eV. Here k is in the reciprocal axes of the conventional cell."]}, "run_times": {"this_calculation": ["r²SCAN single point, 10 runs (20 atoms, spin-polarised): from 24 s (3×3×3 k-mesh) to 79 s (36 k-points, light settings) on 4 vCPUs, summing to 8.3 min.", "r²SCAN single point, 13 runs (spin-polarised): from 10 s (40 atoms, 16 k-points, light settings) to 52 s (20 atoms, 200 k-points) on 16 vCPUs, summing to 4.5 min.", "r²SCAN relaxation (20 atoms, 54 k-points, spin-polarised, 8 steps): 28 s on 16 vCPUs (AMD EPYC).", "HSEsol single point, 4 runs (20 atoms, 3×3×3 k-mesh, spin-polarised): 55 s to 2.4 min each on 16 vCPUs, summing to 5.5 min.", "PBEsol+U single point, 2 runs (20 atoms, 18 k-points, spin-polarised): 20 to 26 s each on 4 vCPUs (Intel Xeon).", "HSEsol relaxation, 2 runs (20 atoms, 3×3×3 k-mesh, spin-polarised, 5 steps): 3.0 to 4.3 min each on 16 vCPUs (AMD EPYC).", "r²SCAN single point with band energies, 3 runs (20 atoms, 200 k-points, spin-polarised): from 28 s (bands at 8 k-points) to 1.8 min (bands at 22 k-points) on 16 vCPUs, summing to 3.4 min.", "HSEsol single point with band energies (20 atoms, 24 k-points, bands at 4 k-points, spin-polarised): 83 s on 16 vCPUs (AMD EPYC).", "Together these used 6.6 vCPU-hours."]}}